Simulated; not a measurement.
{"formula": "C18S2F10", "space_group": "P-1", "property": "refractive index and optical absorption", "method": {"name": "r²SCAN+rVV10 by independent particles, moved to HSE06's gap, without excitons, local fields, phonons or spin–orbit coupling", "program": "dft", "known_error": "In our tests on three crystals of molecules or rare-gas atoms the refractive index was 6 to 9% too high, partly because their relaxed cells are denser than the measured ones."}, "notes": ["Local fields, which are strong in a molecule or a molecular ion, would lower the index most along its bonds, and can halve the birefringence.", "The onsets rest on HSE06's gap, which is too narrow in such crystals, and leave out excitons, which lower a real edge and so take back much of that error, or reverse it. In our two tests, that gap lay 0.3 and 0.4 eV above the measured edge of absorption.", "The remaining notes are on the crystal's structure and ground state.", "In a crystal of molecules, the gap in r²SCAN+rVV10 was typically 35 to 45% narrower than by G₀W₀ in our tests."], "values": {"refractive_index_at_long_wavelengths": 1.97, "electronic_permittivity": 3.9, "refractive_index_at_589_nm": 2.11, "refractive_index_at_589_nm_by_polarisation": {"at 36° from a": 1.51, "at 3° from b": 2.18, "at 28° from c": 2.51}, "birefringence_at_long_wavelengths": 0.802, "birefringence_at_589_nm": 0.997, "abbe_number": 8.0, "onset_of_direct_absorption_at_1_per_μm_eV": 3.04, "onset_above_band_gap_eV": 0.16, "onset_of_direct_absorption_at_10_per_μm_eV": 3.09, "direct_absorption_at_589_nm_per_μm": 0, "efficiency_of_an_ideal_solar_cell_0.5_μm_thick_by_direct_absorption_percent": 4.3}, "structure": {"cell": {"a": 7.569, "b": 7.689, "c": 12.99, "alpha": 84.34, "beta": 87.32, "gamma": 70.19}, "sites": [["C", "2i", 0.0176, 0.317, 0.0335], ["C", "2i", 0.066, 0.6008, 0.0595], ["C", "2i", 0.0869, 0.4149, 0.0961], ["C", "2i", 0.1396, 0.205, 0.617], ["C", "2i", 0.1625, 0.0217, 0.6527], ["C", "2i", 0.1767, 0.3664, 0.1957], ["C", "2i", 0.2091, 0.3101, 0.6735], ["C", "2i", 0.2175, 0.5184, 0.229], ["C", "2i", 0.228, 0.2019, 0.2607], ["C", "2i", 0.2526, 0.9444, 0.745], ["C", "2i", 0.2985, 0.2329, 0.7659], ["C", "2i", 0.3037, 0.5065, 0.3225], ["C", "2i", 0.3165, 0.1893, 0.3533], ["C", "2i", 0.3229, 0.0475, 0.8043], ["C", "2i", 0.3551, 0.3409, 0.3845], ["C", "2i", 0.4134, 0.0041, 0.9038], ["C", "2i", 0.4497, 0.1602, 0.9355], ["C", "2i", 0.4677, 0.8436, 0.9712], ["S", "2i", 0.1507, 0.7156, 0.143], ["S", "2i", 0.3803, 0.3538, 0.8469], ["F", "2i", 0.0295, 0.1405, 0.0602], ["F", "2i", 0.0484, 0.2788, 0.5296], ["F", "2i", 0.0953, 0.9214, 0.5981], ["F", "2i", 0.1844, 0.4865, 0.6404], ["F", "2i", 0.1971, 0.0504, 0.2362], ["F", "2i", 0.2664, 0.7692, 0.7746], ["F", "2i", 0.3361, 0.6533, 0.3534], ["F", "2i", 0.3656, 0.0309, 0.4138], ["F", "2i", 0.4402, 0.3247, 0.4737], ["F", "2i", 0.4451, 0.6868, 0.9474]], "relaxed_in": "r²SCAN+rVV10", "starting_structure": "a measured one from the Crystallography Open Database"}, "ground_state": {"method": "r²SCAN+rVV10", "program": "dft", "energy_above_hull_meV_per_atom": 278, "magnetic_order": "none"}, "notes_on_the_results": {"notes": ["Every transition is moved up by 0.59 eV, which makes the least direct gap 2.89 eV, as in HSE06. That is also its band gap, to within 0.02 eV.", "The transition across r²SCAN+rVV10's least direct gap, at Γ, is weak: its Kane energy 2|p|²/m is 0.04 eV, as a mean over polarisations. The first transition at that point whose mean Kane energy is 1 eV or more lies 0.72 eV higher.", "Some polarisation reaches 1 per μm at 3.04 eV, and at 4.12 eV all of them do, a spread of 1.08 eV. The first polarisation lies at 31° from b and the last at 31° from a, 85° apart.", "Up to 10 eV, the mean ε₂, smoothed by 0.1 eV, has 6 peaks, of which the lowest in energy and the most prominent are 5.7 at 3.9 eV, 3.3 at 5.3 eV, 2.7 at 6.2 eV and 1.6 at 7.4 eV.", "Sunlight (AM1.5G) offers 2.6 mA/cm² above the band gap of 2.88 eV, of which a film 500 nm thick on a mirror, with no reflection at its front, absorbs 1.8. With only the radiative loss of a perfect absorber with that gap, a film's efficiency would be 4.3%."]}, "run_times": {"this_property": ["HSE06 single point with band energies (60 atoms, 12 k-points, bands at 6 k-points): 69 s on 32 vCPUs (Intel Xeon).", "r²SCAN+rVV10 single point with independent-particle optics (60 atoms, 32 k-points, 16-point k-mesh for the optics, 314 bands, k·p interpolation between the k-points): 1.9 min on 16 vCPUs (Intel Xeon).", "r²SCAN+rVV10 single point with independent-particle optics (60 atoms, 32 k-points, 1 k-point for the optics, 81 empty bands): 56 s on 16 vCPUs (Intel Xeon).", "Together these used 81 vCPU-minutes."]}}